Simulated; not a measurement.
{"formula": "InAl2Sb3", "space_group": "Cc", "property": "point defect", "of": {"defect": "Sb on Al's site", "site": ["Al", "4a", 0.0006, 0.4171, 1.0001]}, "method": {"name": "r²SCAN+rVV10 supercell at one k-point, searched from several starting structures in PBEsol, corrected for its size, and set against HSE06's band edges", "program": "VASP 6.6.1, with our DFT code for the band edges and the permittivity, and pydefect 0.10.1 for the correction", "known_error": "This sort of defect wasn't checked systematically, but donors' levels deeper than 0.1 eV were 0.4 eV from measured ones on average, and anion vacancies' 0.6 eV; formation energies were 0.5 eV off for Schottky and Frenkel pairs, nearly all in halides, and a like calculation of neutral oxygen vacancies was 0.8 eV off."}, "notes": ["Charges from +2 to −4 were calculated, in a supercell of 48 atoms whose images lie 11.7 Å apart. There, at one mean-value k-point, away from Γ, VASP relaxed 31 defect structures with PBEsol, and then, with r²SCAN+rVV10, the best at each charge that the defect held. A relaxation stops, often at its first step in the second functional, once it is predicted to gain under 4 meV more in the first or 8 meV in the second, and that gain is counted. One that runs out of steps may have up to 50 meV left. The size correction (after Kumagai and Oba) uses a static permittivity of 12.8 to 12.9 by axis. Of two sites it is on the one that is lowest at a charge of +2, by 0.03 eV in PBEsol. Its other charges were started only there, and on another site its levels may differ.", "The remaining notes are on the crystal's structure and ground state.", "The gap in r²SCAN+rVV10 is typically 20 to 30% too narrow, by our tests.", "With spin–orbit coupling a gap in r²SCAN+rVV10 is usually too narrow, so it needn't be nearer the real one than the gap without."], "caution": "Some of these results are doubtful; see the notes after them.", "values": {"host_band_gap_eV": 1.62, "stable_charges": [2, 1, 0, -1, -2], "transition_levels": [{"charges": "+2/+1", "above_valence_band_eV": 0.5, "below_conduction_band_eV": 1.12}, {"charges": "+1/0", "above_valence_band_eV": 0.9, "below_conduction_band_eV": 0.72}, {"charges": "0/-1", "above_valence_band_eV": 1.41, "below_conduction_band_eV": 0.21}, {"charges": "-1/-2", "above_valence_band_eV": 1.57, "below_conduction_band_eV": 0.04}], "formation_energy_with_fermi_level_at_valence_band_top_eV": {"+2": 0.38, "+1": 0.88, "0": 1.77, "-1": 3.18, "-2": 4.75, "-3": 6.6, "-4": 8.5}, "formation_energy_with_fermi_level_in_mid_gap_eV": 1.69, "growth_for_these_energies": {"favours_the_defect": "most", "chemical_potentials_from_elements_at_0_K_eV": {"Sb": 0.0, "Al": -0.47}, "in_equilibrium_with": ["elemental Sb", "solid AlSb from the Materials Project"]}, "opposite_growth": {"chemical_potentials_from_elements_at_0_K_eV": {"Sb": -0.41, "Al": -0.07}, "in_equilibrium_with": ["elemental In", "solid AlSb from the Materials Project", "solid InAlSb₂ from Alexandria"], "adds_to_formation_energy_eV": 0.81}, "unpaired_electrons": {"+2": 0, "+1": 1, "0": 0, "-1": 1, "-2": 0}}, "structure": {"cell": {"a": 7.675, "b": 13.308, "c": 7.675, "beta": 109.31}, "sites": [["In", "4a", 0, 0.0856, 0], ["Al", "4a", 0.0003, 0.253, 0.5006], ["Al", "4a", 0.0006, 0.4171, 1.0001], ["Sb", "4a", 0.1111, 0.4177, 0.3686], ["Sb", "4a", 0.1311, 0.2583, 0.8701], ["Sb", "4a", 0.1344, 0.0909, 0.3869]], "relaxed_in": "r²SCAN+rVV10", "starting_structure": "a calculated one from the Alexandria database"}, "ground_state": {"method": "r²SCAN+rVV10", "program": "our DFT code", "energy_above_hull_meV_per_atom": 1, "magnetic_order": "none"}, "notes_on_the_results": {"notes": ["Aligned by the mean electrostatic potential, HSE06's valence-band top lies 0.18 eV below r²SCAN+rVV10's, and its conduction-band bottom 0.12 eV above r²SCAN+rVV10's, whose gap is 1.32 eV with the supercell's settings. These values leave out spin–orbit coupling, which narrows the ground state's gap by 0.21 eV. Unless it is said below, a deep level stays put while those edges move, so its depth changes by that edge's shift.", "At a charge of +2, it has 4 Sb at 2.83 to 2.86 Å, where Al had 4 Sb at 2.67 Å. At a charge of +1, with one unpaired electron and 80% of the atoms' spin on five Sb, it has 4 Sb at 2.88 to 2.92 Å, where Al had 4 Sb at 2.67 Å. At a charge of 0, it has 3 Sb at 2.83 Å and 2 Al at 3.25 to 3.38 Å, where Al had 4 Sb at 2.67 Å (of which 1 Sb is now 3.88 Å away), and lies 1.6 Å off the site. At a charge of −1, with one unpaired electron and 39% of the atoms' spin on one Sb, it has 3 Sb at 2.85 to 2.92 Å and 1 Al at 3.30 Å, where Al had 4 Sb at 2.67 Å (of which 1 Sb is now 3.62 Å away), and lies 1.4 Å off the site. At a charge of −2, it has 1 Al at 2.89 Å and 4 Sb at 2.93 to 3.42 Å, where Al had 4 Sb at 2.67 Å, and lies 1.2 Å off the site, and one Sb atom has moved 1.3 Å away from the defect's site.", "At a charge of −4 it or the atoms near it can rearrange, but the best such structure that was found misses being stable by 0.51 eV where it comes nearest: it has 1 Al at 2.78 Å, 1 In at 2.98 Å and 2 Sb at 2.98 to 3.02 Å, where Al had 4 Sb at 2.67 Å (of which 2 Sb are now 3.46 Å away), and lies 1.7 Å off the site, and one Sb atom has moved 1.7 Å away from the defect's site, and two Sb have formed a bond of 3.33 Å.", "These energies put the crystal 1 meV per atom above its competing phases of other formulas, which is within the functional's error, so it is taken as level with them, which narrows the chemical potentials' range or fixes them.", "At a charge of 0 the defect can capture a hole from the valence-band top, which frees 0.90 eV. Its luminescence isn't settled, since with the atoms held the charge of +1 didn't stay on the defect, so these numbers are only for information. The atoms then rearrange, by 19.5 amu^½ Å in mass-weighted distance, and give 0.91 eV to phonons, which is more than that, so it gives off no light. An atom moves by 1.5 Å or more, so that distance is too long if a like site lies nearer. By the forces that set off that motion, the phonons' mean energy is 5 meV, and so the Huang–Rhys factor is 201. The two states' parabolas cross 0.00 eV up, which is the classical barrier to capture without light. Any error in HSE06's gap passes into these energies.", "That near the conduction-band bottom, and at so high a charge, (−1/−2) may not lie in the gap at all, given the error of the correction for the cell's size.", "At a charge of −3, where it isn't stable, the last carriers may be the band's own, which only so small a cell holds near the defect. The level (−1/−2) lies inside r²SCAN's own conduction band, and would leave the gap if it moved with that edge to HSE06's. The charge −1 is stable by only 0.08 eV, which is within this method's error, so it may not be stable at all. Only the nearest neighbours are listed, so longer bonds may be left out."]}, "run_times": {"this_property": ["Our DFT code, r²SCAN single point, 2 runs (12 atoms): 11 s (3×3×3 k-mesh) and 29 s (5×5×5 k-mesh) on 4 vCPUs (AMD EPYC).", "Our DFT code, r²SCAN single point with band energies (12 atoms, 3×3×3 k-mesh, bands at 72 k-points): 20 s on 16 vCPUs (AMD EPYC).", "Our DFT code, r²SCAN single point with band energies, 3 runs (12 atoms): from 13 s (3×3×3 k-mesh, bands at 8 k-points) to 20 s (4×4×4 k-mesh, bands at 4 k-points) on 4 vCPUs (AMD EPYC), summing to 53 s.", "Our DFT code, HSE06 single point with band energies (12 atoms, 36 k-points, bands at 2 k-points): 2.5 min on 16 vCPUs (AMD EPYC).", "Our DFT code, r²SCAN DFPT Γ-point phonons, permittivity and Born charges with their ground state (12 atoms, 4×4×4 k-mesh, 6×6×6 k-mesh for the density and further k-points of its own for the field's response): 7.3 min on 16 vCPUs (AMD EPYC).", "pydefect, finite-size charge corrections, 34 runs: 2 to 3 s each on 4 vCPUs (AMD EPYC), summing to 87 s.", "Its runs, timed or not, include those on the perfect crystal, and any on an element, but not those behind its hull of competing phases."]}}